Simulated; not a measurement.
{"formula": "ZnGeAs2", "space_group": "I-42d", "property": "the elastic constants, and the bulk, shear and Young's moduli", "method": {"name": "small strains, starting from the crystal as relaxed in optB88-vdW", "program": "VASP 6.6.1", "run_in": "optB88-vdW", "as_run": ["VASP strained the relaxed crystal, in optB88-vdW."], "in_general": "The cell is strained slightly along each independent direction, its atoms are relaxed, and the elastic constants are read from the stresses, in the ground state's own method and magnetic order. The moduli are Hill's means for a dense polycrystal at 0 K. They say how a perfect crystal gives at first, and nothing of when it yields or breaks. Our DFT code, VASP or ABINIT gives the forces and stresses, and our own scripts fit the constants to them. Outside our DFT code they also relax the atoms, and they correct VASP's stress for its cutoff."}, "notes": ["VASP strained the relaxed crystal, in optB88-vdW."], "values": {"bulk_modulus_in_GPa": 60, "shear_modulus_in_GPa": 37, "Young's_modulus_in_GPa": 92}, "structure": {"cell": {"a": 5.737, "c": 11.343}, "sites": [["Zn", "4a", 0, 0, 0], ["Ge", "4b", 0, 0, 0.5], ["As", "8d", 0.2494, 0.25, 0.125]], "relaxed_in": "optB88-vdW", "starting_structure": "a measured one from the Crystallography Open Database"}, "notes_on_the_results": {"notes": ["Elastic constants in GPa (atoms relaxed under strains of about 2%, x along a and y in the plane of a and b): C₁₁ = 93.8, C₁₂ = 43.2, C₁₃ = 43.6, C₃₃ = 92.9, C₄₄ = 48.3, C₆₆ = 47.3.", "A polycrystal, by Hill's mean: bulk modulus 60.1 GPa, shear modulus 36.9 GPa, Young's modulus 91.9 GPa, Poisson's ratio 0.25."]}, "run_times": {"this_calculation": ["The learned potential PET-OMat, finite-difference Hessian to precondition DFT's relaxation, 4 runs (8 atoms): 8 to 9 s each on 4 vCPUs (Intel Xeon), summing to 33 s.", "VASP, optB88-vdW relaxation in a fixed cell for the elastic constants, 4 runs (8 atoms, 12×12×12 k-mesh, 3 steps): 15 to 45 min each on 16 vCPUs (AMD EPYC), summing to 1.8 h.", "Together these used 29 vCPU-hours."]}}